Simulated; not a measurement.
{"formula": "C10H14O5", "space_group": "P-1", "property": "electric field gradients and quadrupole couplings", "method": {"name": "r²SCAN+rVV10", "program": "dft", "known_error": "In our tests on 74 crystals, 83 quadrupole couplings of various elements lay typically 10% from the measured ones, and within 25% four times in five, though small ones can be far off."}, "notes": ["The gradients are for atoms at rest. Vzz is the tensor's principal value of largest size. A coupling is the size of eQVzz/h, for the isotope's tabulated quadrupole moment Q (Stone, IAEA, INDC(NDS)-0833, 2021). A site's number counts its element's sites in the structure's order.", "Our tests had no ²H. Where water or a CH₃, NH₃ or NH₄ group turns, a measured coupling is an average, and can be far smaller.", "The remaining notes are on the crystal's structure and ground state.", "In a crystal of molecules, the gap in r²SCAN+rVV10 was typically 35 to 45% narrower than by G₀W₀ in our tests."], "caution": "Some of these results are doubtful; see the notes after them.", "structure": {"cell": {"a": 7.324, "b": 8.26, "c": 8.874, "alpha": 85, "beta": 68.8, "gamma": 81.5}, "sites": [["C", "2i", 0.0188, 0.3964, 0.2862], ["C", "2i", 0.0819, 0.5618, 0.2818], ["C", "2i", 0.1473, 0.6236, 0.7558], ["C", "2i", 0.1917, 0.7921, 0.7701], ["C", "2i", 0.1908, 0.9141, 0.6291], ["C", "2i", 0.2765, 0.5109, 0.8011], ["C", "2i", 0.2798, 0.8622, 0.4587], ["C", "2i", 0.2915, 0.3304, 0.8191], ["C", "2i", 0.4021, 0.7545, 0.7816], ["C", "2i", 0.4328, 0.8488, 0.9067], ["H", "2i", 0.0248, 0.3644, 0.6203], ["H", "2i", 0.022, 0.9765, 0.8811], ["H", "2i", 0.0898, 0.6307, 0.1694], ["H", "2i", 0.2819, 0.2772, 0.7144], ["H", "2i", 0.2254, 0.547, 0.2953], ["H", "2i", 0.3319, 0.7319, 0.4508], ["H", "2i", 0.1692, 0.8946, 0.4018], ["H", "2i", 0.1714, 0.2908, 0.9252], ["H", "2i", 0.3321, 0.8211, 0.0278], ["H", "2i", 0.3241, 0.2508, 0.359], ["H", "2i", 0.4031, 0.9322, 0.3969], ["H", "2i", 0.4047, 0.9796, 0.88], ["H", "2i", 0.4315, 0.2831, 0.8328], ["H", "2i", 0.4145, 0.1803, 0.0996], ["O", "2i", 0.0547, 0.8626, 0.9129], ["O", "2i", 0.1103, 0.2713, 0.3273], ["O", "2i", 0.1164, 0.0541, 0.6646], ["O", "2i", 0.4119, 0.5773, 0.8347], ["O", "2i", 0.4563, 0.234, 0.3695]], "relaxed_in": "r²SCAN+rVV10", "starting_structure": "a measured one from the Crystallography Open Database"}, "values": {"sites": {"C1": {"Vzz_1e21_V_per_m2": 4.7, "asymmetry": 0.33}, "C2": {"Vzz_1e21_V_per_m2": 0.8, "asymmetry": 0.69}, "C3": {"Vzz_1e21_V_per_m2": 0.67, "asymmetry": 0.41}, "C4": {"Vzz_1e21_V_per_m2": 2.75, "asymmetry": 0.24}, "C5": {"Vzz_1e21_V_per_m2": 5.6, "asymmetry": 0.19}, "C6": {"Vzz_1e21_V_per_m2": -4.3, "asymmetry": 0.61}, "C7": {"Vzz_1e21_V_per_m2": 0.92, "asymmetry": 0.36}, "C8": {"Vzz_1e21_V_per_m2": 1.28, "asymmetry": 0.13}, "C9": {"Vzz_1e21_V_per_m2": 3.8, "asymmetry": 0.86}, "C10": {"Vzz_1e21_V_per_m2": 0.84, "asymmetry": 0.36}, "H1": {"Vzz_1e21_V_per_m2": 2.72, "asymmetry": 0.02, "isotope": "2H", "quadrupole_coupling_size_MHz": 0.188, "highest_NQR_line_MHz": 0.142}, "H2": {"Vzz_1e21_V_per_m2": 3.58, "asymmetry": 0.16, "isotope": "2H", "quadrupole_coupling_size_MHz": 0.247, "highest_NQR_line_MHz": 0.195}, "H3": {"Vzz_1e21_V_per_m2": 2.78, "asymmetry": 0.04, "isotope": "2H", "quadrupole_coupling_size_MHz": 0.192, "highest_NQR_line_MHz": 0.146}, "H4": {"Vzz_1e21_V_per_m2": 2.74, "asymmetry": 0.05, "isotope": "2H", "quadrupole_coupling_size_MHz": 0.19, "highest_NQR_line_MHz": 0.145}, "H5": {"Vzz_1e21_V_per_m2": 2.8, "asymmetry": 0.04, "isotope": "2H", "quadrupole_coupling_size_MHz": 0.194, "highest_NQR_line_MHz": 0.147}, "H6": {"Vzz_1e21_V_per_m2": 2.86, "asymmetry": 0.05, "isotope": "2H", "quadrupole_coupling_size_MHz": 0.197, "highest_NQR_line_MHz": 0.15}, "H7": {"Vzz_1e21_V_per_m2": 2.72, "asymmetry": 0.04, "isotope": "2H", "quadrupole_coupling_size_MHz": 0.188, "highest_NQR_line_MHz": 0.143}, "H8": {"Vzz_1e21_V_per_m2": 2.61, "asymmetry": 0.03, "isotope": "2H", "quadrupole_coupling_size_MHz": 0.18, "highest_NQR_line_MHz": 0.137}, "H9": {"Vzz_1e21_V_per_m2": 2.84, "asymmetry": 0.03, "isotope": "2H", "quadrupole_coupling_size_MHz": 0.196, "highest_NQR_line_MHz": 0.149}, "H10": {"Vzz_1e21_V_per_m2": 2.81, "asymmetry": 0.17, "isotope": "2H", "quadrupole_coupling_size_MHz": 0.194, "highest_NQR_line_MHz": 0.154}, "H11": {"Vzz_1e21_V_per_m2": 2.8, "asymmetry": 0.04, "isotope": "2H", "quadrupole_coupling_size_MHz": 0.194, "highest_NQR_line_MHz": 0.147}, "H12": {"Vzz_1e21_V_per_m2": 2.82, "asymmetry": 0.04, "isotope": "2H", "quadrupole_coupling_size_MHz": 0.195, "highest_NQR_line_MHz": 0.148}, "H13": {"Vzz_1e21_V_per_m2": 2.83, "asymmetry": 0.04, "isotope": "2H", "quadrupole_coupling_size_MHz": 0.196, "highest_NQR_line_MHz": 0.149}, "H14": {"Vzz_1e21_V_per_m2": 2.76, "asymmetry": 0.04, "isotope": "2H", "quadrupole_coupling_size_MHz": 0.191, "highest_NQR_line_MHz": 0.145}, "O1": {"Vzz_1e21_V_per_m2": -16.7, "asymmetry": 0.91, "Vzz_axis": "at 90° to the line to its nearest atom, an H", "isotope": "17O", "quadrupole_coupling_size_MHz": 10.3, "highest_NQR_line_MHz": 2.77}, "O2": {"Vzz_1e21_V_per_m2": -15.5, "asymmetry": 0.12, "Vzz_axis": "at 87° to its shortest bond (to C)", "isotope": "17O", "quadrupole_coupling_size_MHz": 9.57, "highest_NQR_line_MHz": 2.86}, "O3": {"Vzz_1e21_V_per_m2": -16.2, "asymmetry": 0.26, "Vzz_axis": "at 89° to its shortest bond (to C)", "isotope": "17O", "quadrupole_coupling_size_MHz": 10.0, "highest_NQR_line_MHz": 2.96}, "O4": {"Vzz_1e21_V_per_m2": 13.8, "asymmetry": 0.54, "Vzz_axis": "at 33° to its shortest bond (to C)", "isotope": "17O", "quadrupole_coupling_size_MHz": 8.55, "highest_NQR_line_MHz": 2.44}, "O5": {"Vzz_1e21_V_per_m2": 15.8, "asymmetry": 0.8, "Vzz_axis": "at 49° to the line to its nearest atom, an H", "isotope": "17O", "quadrupole_coupling_size_MHz": 9.75, "highest_NQR_line_MHz": 2.67}}}, "ground_state": {"method": "r²SCAN+rVV10", "program": "dft", "energy_above_hull_meV_per_atom": 191, "magnetic_order": "none"}, "notes_on_the_results": {"notes": ["By Löwdin's projections, O1's p orbital along the axis of Vzz holds 1.91 electrons, and the two across it 1.49 each on average; O3's p orbital along the axis of Vzz holds 1.82 electrons, and the two across it 1.45 each on average; O5's p orbital along the axis of Vzz holds 1.33 electrons, and the two across it 1.78 each on average. These counts move charge from anions to cations, so they compare only between sites with like neighbours, and to about 0.03 electron. In our tests such counts followed large changes of a gradient, but not always those of about 10%.", "Where the asymmetry is near 1, Vzz's sign and axis say little.", "The remaining notes are on the crystal's structure and ground state.", "Its volume ends 6% smaller than in the measured structure from which it began. The calculation leaves out thermal and zero-point expansion."]}, "run_times": {"this_property": ["r²SCAN+rVV10 single point with electric field gradients (58 atoms, 80 k-points): 15 s on 16 vCPUs (AMD EPYC).", "r²SCAN+rVV10 single point (58 atoms, 80 k-points): 27 s on 16 vCPUs (AMD EPYC).", "Together these used 11 vCPU-minutes."]}}